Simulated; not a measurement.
{"formula": "Sr3US6", "space_group": "R-3c", "property": "phonon spectrum", "method": {"name": "harmonic phonons by finite displacements in r²SCAN+rVV10", "program": "The DFT code for the forces and phonopy 4.13 for the interpolation, with our own scripts for the force constants and sums", "known_error": "In our tests of r²SCAN on insulators without moments, the highest optical frequency at Γ, without any longitudinal shift, was typically 1.3% from the measured one (91 crystals) and the entropy at 298 K 1.2% (62), with nine in ten within about 6 and 4%, but one soft polar mode was 30% too low."}, "notes": ["The force constants are from frozen waves at 4 distinct wavevectors, on a superlattice that is at least 16 Å across.", "The LO–TO splitting is from Born charges and ε∞ found by perturbation theory with r²SCAN.", "The sums over the modes are given whether or not the crystal survives to each temperature, and leave out anharmonicity and thermal expansion.", "An instability between the calculated wavevectors could be missed, as could a weak one to a uniform strain.", "The Debye temperature is that of a Debye spectrum with the same mean frequency, and can lie far from the usual one, which rests on the sound waves.", "The dispersion's lines are in the reciprocal axes of the conventional cell, and run from Γ up to the wave that doubles the primitive cell. A point with * is interpolated, which is least sure for the lowest branches, and can make a real mode imaginary. At ζ = 0 the longitudinal modes have their shift for that direction.", "Wavevectors q are in the reciprocal axes of the conventional cell.", "The vibrations are calculated without spin–orbit coupling, which can shift them with such heavy atoms.", "The remaining notes are on the crystal's structure and ground state.", "With spin–orbit coupling a gap in r²SCAN+rVV10 is usually too narrow, so it needn't be nearer the real one than the gap without."], "caution": "The crystal's structure or ground state is in some doubt; see the notes after the results.", "values": {"has_imaginary_modes": false, "highest_frequency_cm-1": 377, "optical_frequencies_at_gamma_cm-1": [57, 77, 77, 80, 80, 80, 84, 84, 84, 90, 104, 104, 108, 108, 111, 111, 113, 121, 126, 129, 129, 132, 135, 139, 139, 147, 147, 149, 149, 154, 163, 174, 174, 177, 178, 178, 196, 196, 196, 196, 196, 197, 203, 210, 210, 301, 301, 301, 301, 301, 325, 325, 330, 330, 330, 372, 377], "frequencies_at_zone_boundary_cm-1": {"q = (1/2, 0, 1/2)": [41, 41, 50, 50, 66, 66, 73, 73, 86, 86, 90, 90, 92, 92, 96, 96, 104, 104, 116, 116, 122, 122, 124, 124, 141, 141, 142, 142, 146, 146, 160, 160, 164, 164, 166, 166, 180, 180, 185, 185, 194, 194, 201, 201, 204, 204, 209, 209, 291, 291, 307, 307, 319, 319, 326, 326, 356, 356, 374, 374], "q = (0, 1/2, 1)": [41, 44, 50, 56, 61, 70, 72, 81, 83, 83, 86, 89, 90, 98, 99, 105, 107, 108, 108, 111, 115, 129, 133, 133, 134, 136, 136, 141, 143, 147, 154, 158, 162, 163, 167, 167, 179, 186, 187, 188, 192, 196, 198, 200, 203, 203, 206, 212, 276, 295, 304, 311, 316, 320, 325, 336, 355, 363, 373, 373], "q = (0, 0, 3/2)": [61, 61, 64, 64, 64, 64, 75, 75, 75, 75, 80, 80, 96, 96, 96, 96, 102, 102, 116, 116, 123, 123, 123, 123, 142, 142, 142, 142, 145, 145, 162, 162, 162, 162, 171, 171, 185, 185, 185, 185, 186, 186, 203, 203, 203, 203, 204, 204, 284, 284, 284, 284, 341, 341, 347, 347, 347, 347, 373, 373]}, "dispersion_cm-1": {"(ζ, 0, 0)": {"ζ = 0": [0, 0, 0, 57, 77, 77, 79, 79, 80, 84, 84, 84, 90, 104, 104, 108, 108, 111, 113, 114, 121, 126, 129, 129, 132, 135, 139, 147, 147, 148, 149, 152, 154, 163, 174, 175, 177, 178, 190, 196, 196, 196, 196, 197, 203, 210, 210, 211, 301, 301, 301, 301, 315, 325, 325, 330, 330, 366, 372, 377], "ζ = 3/4*": [43, 47, 55, 60, 65, 66, 75, 78, 78, 80, 85, 87, 92, 92, 96, 102, 105, 106, 110, 118, 120, 121, 126, 132, 136, 138, 141, 143, 147, 148, 157, 158, 163, 167, 168, 168, 181, 183, 184, 185, 187, 198, 198, 199, 204, 206, 208, 208, 278, 288, 296, 301, 324, 328, 338, 339, 351, 358, 373, 374], "ζ = 3/2": [41, 44, 50, 56, 61, 70, 72, 81, 83, 83, 86, 89, 90, 98, 99, 105, 107, 108, 108, 111, 115, 129, 133, 133, 134, 136, 136, 141, 143, 147, 154, 158, 162, 163, 167, 167, 179, 186, 187, 188, 192, 196, 198, 200, 203, 203, 206, 212, 276, 295, 304, 311, 316, 320, 325, 336, 355, 363, 373, 373]}, "(ζ, ζ, 0)": {"ζ = 0": [0, 0, 0, 57, 77, 77, 79, 79, 80, 84, 84, 84, 90, 104, 104, 108, 108, 111, 113, 114, 121, 126, 129, 129, 132, 135, 139, 147, 147, 148, 149, 152, 154, 163, 174, 175, 177, 178, 190, 196, 196, 196, 196, 197, 203, 210, 210, 211, 301, 301, 301, 301, 315, 325, 325, 330, 330, 366, 372, 377], "ζ = 1/3*": [37, 44, 48, 52, 69, 73, 77, 77, 82, 84, 87, 88, 90, 91, 99, 100, 101, 109, 112, 115, 120, 120, 128, 133, 134, 140, 142, 142, 145, 145, 160, 161, 162, 162, 164, 166, 181, 183, 184, 189, 193, 195, 198, 200, 204, 206, 207, 213, 279, 298, 303, 309, 318, 322, 322, 335, 350, 363, 373, 375], "ζ = 1/2": [41, 44, 50, 56, 61, 70, 72, 81, 83, 83, 86, 89, 90, 98, 99, 105, 107, 108, 108, 111, 115, 129, 133, 133, 134, 136, 136, 141, 143, 147, 154, 158, 162, 163, 167, 167, 179, 186, 187, 188, 192, 196, 198, 200, 203, 203, 206, 212, 276, 295, 304, 311, 316, 320, 325, 336, 355, 363, 373, 373]}, "(0, 0, ζ)": {"ζ = 0": [0, 0, 0, 57, 77, 77, 79, 79, 81, 84, 84, 84, 90, 104, 104, 108, 108, 111, 111, 113, 121, 129, 129, 132, 132, 135, 139, 139, 147, 147, 149, 149, 154, 163, 174, 174, 178, 178, 183, 196, 196, 196, 196, 196, 197, 203, 210, 210, 301, 301, 301, 301, 325, 325, 330, 330, 330, 362, 372, 377], "ζ = 3/4*": [40, 40, 52, 55, 67, 67, 73, 73, 73, 82, 82, 89, 90, 96, 96, 105, 106, 106, 116, 116, 122, 123, 127, 127, 138, 138, 139, 141, 150, 150, 154, 154, 164, 167, 171, 171, 178, 178, 182, 190, 191, 191, 199, 199, 201, 208, 208, 208, 285, 285, 298, 298, 328, 328, 329, 347, 347, 356, 373, 374], "ζ = 3/2": [61, 61, 64, 64, 64, 64, 75, 75, 75, 75, 80, 80, 96, 96, 96, 96, 102, 102, 116, 116, 123, 123, 123, 123, 142, 142, 142, 142, 145, 145, 162, 162, 162, 162, 171, 171, 185, 185, 185, 185, 186, 186, 203, 203, 203, 203, 204, 204, 284, 284, 284, 284, 341, 341, 347, 347, 347, 347, 373, 373]}}, "density_of_states": {"bin_width_cm-1": 20, "percent_of_modes": [0, 1, 5, 7, 11, 9, 9, 10, 8, 11, 8, 0, 0, 0, 4, 4, 5, 3, 4]}, "mean_frequency_cm-1": 171, "mean_frequency_by_element_cm-1": {"Sr": 108, "U": 131, "S": 209}, "debye_temperature_of_the_mean_frequency_K": 328, "widest_gap_cm-1": 63, "branch_groups": [{"branches": 48, "range_cm-1": [0, 213], "kinetic_energy_percent": {"S": 52, "Sr": 37, "U": 11}}, {"branches": 12, "range_cm-1": [276, 377], "kinetic_energy_percent": {"S": 92}}], "zero_point_energy_meV_per_atom": 31.8, "vibrational_free_energy_meV_per_atom": {"50 K": 31, "100 K": 27, "200 K": 7, "298 K": -24, "600 K": -160, "1000 K": -401}, "vibrational_entropy_J_per_K_mol_atoms": {"50 K": 4.1, "100 K": 12.2, "200 K": 25.4, "298 K": 34.4, "600 K": 51.2, "1000 K": 63.8}, "isochoric_heat_capacity_J_per_K_mol_atoms": {"50 K": 7.8, "100 K": 15.8, "200 K": 21.6, "298 K": 23.3, "600 K": 24.5, "1000 K": 24.8}, "isochoric_specific_heat_at_298_K_J_per_g_K": 0.336, "mean_on_site_force_constant_N_per_m": {"Sr": 69, "U": 365, "S": 98}, "rms_displacement_along_one_axis_at_298_K_Å": {"Sr": 0.11, "U": 0.082, "S": 0.113}, "rms_displacement_along_one_axis_at_0_K_Å": {"Sr": 0.046, "U": 0.029, "S": 0.057}, "rms_displacement_by_axis_at_298_K_Å": {"Sr": {"c": 0.113, "perpendicular to c": 0.108}, "U": {"c": 0.089, "perpendicular to c": 0.078}, "S": {"c": 0.113, "perpendicular to c": 0.113}}}, "structure": {"cell": {"a": 11.618, "c": 13.832}, "sites": [["Sr", "18e", 0.3712, 0, 0.25], ["U", "6b", 0, 0, 0], ["S", "36f", 0.0297, 0.1929, 0.3954]], "relaxed_in": "r²SCAN+rVV10", "starting_structure": "a calculated one from the Alexandria database"}, "ground_state": {"method": "r²SCAN+rVV10", "program": "dft", "energy_above_hull_meV_per_atom": 44, "magnetic_order": "none"}, "notes_on_the_results": {"notes": ["The optical frequencies at Γ are without the shift of the longitudinal modes, which takes none above the highest.", "The zone's boundary is listed only where a wave doubles the cell. The softest mode there has 37% of its kinetic energy on U, 37% on Sr and 25% on S. Sr moves furthest.", "The remaining notes are on the crystal's structure and ground state.", "At its size, the gap in r²SCAN+rVV10 is typically 20 to 40% too narrow, by our tests, and can be under half the real one."]}, "run_times": {"this_property": ["r²SCAN+rVV10 single point, 50 runs: from 14 s (20 atoms, 128 k-points) to 4.0 min (40 atoms, 64 k-points) on 16 vCPUs, summing to 80 min.", "r²SCAN DFPT permittivity and Born charges with their ground state (20 atoms, 54 k-points, 96-point k-mesh for the field's response in a reduced basis): 4.6 min on 16 vCPUs (Intel Xeon).", "phonopy, phonon spectrum and thermal properties from given force constants (20 atoms): 5 s on 4 vCPUs (Intel Xeon).", "phonopy, phonon density of states from given force constants (20 atoms): 2 s on 4 vCPUs (Intel Xeon).", "phonopy, phonon dispersion from given force constants (20 atoms): 2 s on 4 vCPUs (Intel Xeon).", "Together these used 23 vCPU-hours."]}}